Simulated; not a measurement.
{"formula": "CoCl2", "space_group": "R-3m", "property": "the electronic and static permittivities, Born charges and optical vibrations at Γ", "method": {"name": "the dielectric response, starting from the crystal as relaxed in r²SCAN+D3", "program": "our DFT code", "run_in": "r²SCAN+D3, with HSE06's ε∞", "as_run": ["Our DFT code calculated the vibrations at Γ and the Born charges in r²SCAN+D3, from the forces and the Berry phases with atoms moved, for the relaxed crystal, in its magnetic order. Perturbation theory here doesn't take that functional with spin, so the electronic permittivity is HSE06's, on the same structure. In our tests HSE06's electronic permittivity was 5% below the measured one in MnO, and 7 to 25% below PBEsol+U's in four oxides."], "by_quantity": ["birefringence: HSE06, on the structure from r²SCAN+D3, of the electrons alone, at long wavelengths; in size", "electronic permittivity: HSE06, on the structure from r²SCAN+D3", "refractive index: HSE06, on the structure from r²SCAN+D3, of the electrons alone, at long wavelengths"], "in_general": "Perturbation theory gives the electronic permittivity and, except in most magnets, the Born charges. Where it can't take the ground state's functional, another stands in. Harmonic vibrations give the ions' part. Against measurements, r²SCAN's electronic permittivity was typically 5% off (HSE06's 2%), at worst 31% high or 66% low, and the top frequency 3%. Across 120 crystals, r²SCAN's static permittivity was typically 4% off below 20, and 21% above. Our DFT code gives the electrons' response and force constants. A repeat uses VASP. Our own scripts take slopes where runs give only forces or Berry phases, impose symmetry and sum rules, find the modes, and apply Gonze and Lee's formulas."}, "notes": ["Our DFT code calculated the vibrations at Γ and the Born charges in r²SCAN+D3, from the forces and the Berry phases with atoms moved, for the relaxed crystal, in its magnetic order. Perturbation theory here doesn't take that functional with spin, so the electronic permittivity is HSE06's, on the same structure. In our tests HSE06's electronic permittivity was 5% below the measured one in MnO, and 7 to 25% below PBEsol+U's in four oxides."], "caution": "Some of these results are doubtful; see the notes after them.", "values": {"electronic_permittivity": "3.42 (in HSE06, on the structure from r²SCAN+D3)", "static_permittivity": 5.4, "refractive_index": "1.851 (in HSE06, on the structure from r²SCAN+D3)", "birefringence": "0.199 (in HSE06, on the structure from r²SCAN+D3)", "lowest_optical_vibration_at_Γ_in_cm⁻¹": "165 (in r²SCAN+D3)", "highest_vibration_at_Γ_without_the_longitudinal_shift_in_cm⁻¹": "258 (in r²SCAN+D3)", "highest_vibration_at_Γ_with_the_longitudinal_shift_in_cm⁻¹": 291}, "structure": {"cell": {"a": 3.529, "c": 17.187}, "sites": [["Co", "3a", 0, 0, 0], ["Cl", "6c", 0, 0, 0.2564]], "relaxed_in": "r²SCAN+D3", "starting_structure": "a measured one from the Crystallography Open Database"}, "notes_on_the_results": {"notes": ["Electronic permittivity ε∞, with the ions held: 3.67 in the plane of a and b and 2.94 along c, with a mean of 3.42. Well below the gap and above the vibrations, the mean gives a refractive index of 1.851, and the birefringence is 0.199, with the lower index for a field along c.", "Born charges in e, as means over directions: Co +1.94 (principal values +1.25, +2.29 and +2.29), Cl −0.97 (principal values −1.14, −1.14 and −0.63).", "Static permittivity, with the ions free and the cell held: 6.29 in the plane of a and b and 3.60 along c, with a mean of 5.39. Of the 1.97 that the ions add to the mean, 1.75 comes from the vibration at 222 cm⁻¹ (kinetic energy 55% Co and 45% Cl) and 0.22 from that at 243 cm⁻¹ (55% Co and 45% Cl). The polar vibrations' mean frequency, weighted by what each adds and taken over inverse squares, is 224 cm⁻¹.", "Optical vibrations at Γ, without the longitudinal shift, in cm⁻¹: 165 (×2), 222* (×2), 243*, 258. Those marked * are infrared-active. The lowest one's kinetic energy is 100% Cl, and the highest one's 100% Cl. With the field that a long polar wave brings, the highest frequency in any direction is 291 cm⁻¹, and that vibration's kinetic energy is 55% Co and 45% Cl.", "For comparison, the crystal was relaxed again and calculated wholly in PBEsol, with a U of 3.32 eV on Co, without dispersion forces. Its volume there is 7.4% larger. That gives a mean electronic permittivity of 3.62 and a static one of 5.38, with the lowest vibration at 163 cm⁻¹."], "on_the_method": {"caveats": ["D3's coefficients change steeply with this crystal's size, which may have given it a false cell, energy, modulus or magnetic order."]}}, "run_times": {"this_calculation": ["Our DFT code, r²SCAN+D3 finite-difference Γ-point phonons with their ground state (6 atoms, 128 k-points, spin-polarised): 53 s on 16 vCPUs (Intel Xeon).", "Our DFT code, r²SCAN+D3 single point with Berry-phase polarisation (6 atoms, 8×8×8 k-mesh, spin-polarised): 2.5 min on 4 vCPUs (Intel Xeon).", "Our DFT code, r²SCAN+D3 single point with Berry-phase polarisation, 3 runs (6 atoms, 8×8×8 k-mesh, spin-polarised): 43 to 51 s each on 16 vCPUs, summing to 2.4 min.", "Our DFT code, HSE06 single point (6 atoms, 49 k-points, spin-polarised): 36 s on 16 vCPUs (Intel Xeon).", "Our DFT code, HSE06 DFPT permittivity and Born charges with their ground state (6 atoms, 49 k-points, 64-point k-mesh for the field's response in a reduced basis, 280-point k-mesh for the sum of the electric susceptibility, 4×4×4 k-mesh for the exact exchange in that response, spin-polarised): 27 min on 32 vCPUs (AMD EPYC).", "Our DFT code, PBEsol+U single point, 4 runs (6 atoms, spin-polarised): from 3 s (49 k-points, light settings) to 5 s (100 k-points) on 4 vCPUs (Intel Xeon), summing to 15 s.", "Our DFT code, PBEsol+U search for the lowest filling of the orbitals, 2 runs (6 atoms, 16 k-points, spin-polarised, light settings): 2 to 3 s each on 4 vCPUs (Intel Xeon).", "Our DFT code, PBEsol+U relaxation, 3 runs (6 atoms, spin-polarised): from 15 s (100 k-points, 2 steps) to 44 s (100 k-points, 11 steps) on 4 vCPUs (Intel Xeon), summing to 83 s.", "Our DFT code, PBEsol+U single point with band energies, 2 runs (6 atoms, 289 k-points, spin-polarised): 10 s (bands at 21 k-points) and 15 s (bands at 60 k-points) on 4 vCPUs (Intel Xeon).", "Our DFT code, PBEsol+U DFPT Γ-point phonons, permittivity and Born charges with their ground state (6 atoms, 128 k-points, 128-point k-mesh for the field's response in a reduced basis, 576-point k-mesh for the sum of the electric susceptibility, spin-polarised): 80 s on 16 vCPUs (Intel Xeon).", "Together these used 16 vCPU-hours."]}}